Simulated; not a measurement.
{"formula": "Ta2NbRu", "space_group": "P4/mmm", "property": "Bader charges", "method": {"name": "r²SCAN, with Bader's analysis of the density", "program": "our DFT code", "known_error": "In our tests on over 100 crystals, our DFT code's and VASP's mean charges of an element differed by 0.01 e in the median, and by about 0.3 e at most, in perchlorates, where our DFT code's match a calculation with all the electrons."}, "notes": ["A Bader charge is not an oxidation state: in a salt it's usually smaller, and in an alloy it also counts how the atoms share the space.", "Our own script averages the atoms' charges, and gives any maximum of the density on a bond between two like atoms of a non-metal or metalloid to those atoms.", "Electrons between the atoms, as in an electride, count as an atom's unless the density has a maximum there.", "The values leave out spin–orbit coupling."], "values": {"mean_charges_e": {"Ta": 0.54, "Nb": 0.18, "Ru": -1.27}, "mean_basin_volumes_Å3": {"Ta": 16.0, "Nb": 16.0, "Ru": 19.2}}, "structure": {"cell": {"a": 3.209, "c": 6.529}, "sites": [["Ta", "2g", 0, 0, 0.2563], ["Nb", "1c", 0.5, 0.5, 0], ["Ru", "1d", 0.5, 0.5, 0.5]], "relaxed_in": "r²SCAN", "starting_structure": "a calculated one from the Open Quantum Materials Database"}, "ground_state": {"method": "r²SCAN", "program": "our DFT code", "energy_above_hull_meV_per_atom": 16, "magnetic_order": "none"}, "notes_on_the_results": {"notes": ["The remaining notes are on the crystal's structure and ground state.", "The crystal lies 16 meV per atom above another structure of this formula, one from OQMD in space group P4/mmm too but with its atoms arranged differently."]}, "run_times": {"this_property": ["Our DFT code, r²SCAN single point with Bader charges (4 atoms, 3,150 k-points): 23 s on 4 vCPUs (AMD EPYC)."]}}